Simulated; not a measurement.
{"formula": "Cu2InAlSe4", "space_group": "I-42m", "property": "point defect", "of": {"defect": "In vacancy"}, "method": {"name": "r²SCAN supercell at one k-point, searched from several starting structures in PBEsol, corrected for its size, and set against HSE06's band edges", "program": "VASP 6.6.1, with our DFT code for the band edges and the permittivity, and pydefect 0.10.1 for the correction"}, "notes": ["Charges from +1 to −3 were calculated, in a supercell of 48 atoms whose images lie 10.6 Å apart. There, at one mean-value k-point, away from Γ, VASP relaxed 25 defect structures with PBEsol, and then, with r²SCAN, the best at each charge that the defect held. A relaxation stops, often at its first step in the second functional, once it is predicted to gain under 4 meV more in the first or 8 meV in the second, and that gain is counted. One that runs out of steps may have up to 50 meV left. The size correction (after Kumagai and Oba) uses a static permittivity of 9.9 to 10.8 by axis, from our DFT code's perturbation theory with r²SCAN. That functional gives this crystal a direct gap of only 0.43 eV, so the permittivity is a rough one, from a coarse k-mesh that avoids the points of high symmetry.", "The remaining notes are on the crystal's structure and ground state.", "r²SCAN puts Cu's and Ag's filled d levels too high, so such a compound's gap is typically 0.6 to 1.1 eV too narrow, and can close."], "caution": "Some of these results are doubtful; see the notes after them.", "structure": {"cell": {"a": 5.694, "c": 11.354}, "sites": [["Cu", "4d", 0, 0.5, 0.25], ["In", "2a", 0, 0, 0], ["Al", "2b", 0, 0, 0.5], ["Se", "8i", 0.2341, 0.2341, 0.3673]], "relaxed_in": "r²SCAN", "starting_structure": "a calculated one from the Alexandria database"}, "values": {"host_band_gap_eV": 1.18, "stable_charges": [1, -1, -2, -3], "further_charges_may_be_stable": true, "transition_levels": [{"charges": "+1/-1", "above_valence_band_eV": 0.1, "below_conduction_band_eV": 1.07}, {"charges": "-1/-2", "above_valence_band_eV": 0.4, "below_conduction_band_eV": 0.78}, {"charges": "-2/-3", "above_valence_band_eV": 0.83, "below_conduction_band_eV": 0.35}], "formation_energy_with_fermi_level_at_valence_band_top_eV": {"+1": 2.57, "-1": 2.78, "-2": 3.18, "-3": 4.01}, "formation_energy_with_fermi_level_in_mid_gap_eV": 2.0, "growth_for_these_energies": {"favours_the_defect": "most", "chemical_potentials_from_elements_at_0_K_eV": {"In": -1.78}, "in_equilibrium_with": ["the phases into which the crystal would decompose, in its place", "elemental Se", "solid CuInSe₂ from the Materials Project", "solid Cu₂InSe₃ from OQMD"]}, "opposite_growth": {"chemical_potentials_from_elements_at_0_K_eV": {"In": -0.49}, "in_equilibrium_with": ["the phases into which the crystal would decompose, in its place", "elemental Cu", "solid CuInSe₂ from the Materials Project", "solid InSe from the Materials Project"], "adds_to_formation_energy_eV": 1.29}, "unpaired_electrons": {"+1": 0, "-1": null, "-2": 1, "-3": 0}}, "ground_state": {"method": "r²SCAN", "program": "our DFT code", "energy_above_hull_meV_per_atom": 5, "magnetic_order": "none"}, "notes_on_the_results": {"notes": ["Aligned by the mean electrostatic potential, HSE06's valence-band top lies 0.65 eV below r²SCAN's, and its conduction-band bottom 0.10 eV above r²SCAN's, whose gap is 0.44 eV with the supercell's settings. Unless it is said below, a deep level stays put while those edges move, so its depth changes by that edge's shift.", "The level (+1/−1) takes more than one electron at once, but there the charge 0 lies 0.02 eV higher by a hydrogen-like estimate, so near that a negative U isn't shown. At a charge of −1 and −2 the hole has a wide orbital made of the band's own states, so that hole's energy is counted from the valence-band top, and moves with it from r²SCAN to HSE06.", "At a charge of −3, its 4 nearest Se (at first 2.62 Å away) move about 0.2 Å inwards. At a charge of −2, with one unpaired electron, its 4 nearest Se (at first 2.62 Å away) move about 0.2 Å inwards. At a charge of −1, its 4 nearest Se (at first 2.62 Å away) move about 0.2 Å inwards. At a charge of +1, one Se atom nearby moves 3.1 Å, into the empty site, and then has 3 Se at 2.51 to 2.68 Å.", "These energies put the crystal 5 meV per atom above its competing phases of other formulas, which is within the functional's error, so it is taken as level with them, which narrows the chemical potentials' range or fixes them.", "The following capture's numbers are only for information, and aren't settled, since a carrier has a wide orbital, which so small a cell confines. At a charge of −1 the defect can capture an electron from the conduction-band bottom, which frees 0.78 eV. The atoms then move, by 0.9 amu^½ Å in mass-weighted distance, and give 0.06 eV to phonons, so the emission peaks at 0.72 eV. Of that relaxation, 0.04 eV is the correction for the cell's size, mostly for the ions' polarisation beyond it. The motion and its forces are only those within the cell. They relax too little within the cell for the phonons' energy to be told from noise, but by a classical estimate the band is 0.13 eV wide at half its height at 300 K. As it came, that energy is 21 meV, for a Huang–Rhys factor of 2.7, which is only for information. The two states' parabolas cross 2.3 eV up, which is the classical barrier to capture without light. Any error in HSE06's gap passes into these energies.", "At a charge of 0 and −1 at least one starting structure didn't settle, or rearranged the whole cell, and is left out. At a charge of −1 or above, the vacancy's holes can bond the anions around it in many ways. So further starting structures brought those anions together, or moved one towards the empty site. The most promising new structures, if any, were also relaxed in r²SCAN, and count where it finds them clearly lower. A still lower one isn't ruled out. The spin isn't settled, since with two unpaired electrons the charge of −1 lies only about 0.02 eV higher than with none.", "With the Fermi level at the valence-band top, Cu on In's site and a distant vacancy of Cu together cost 1.4 eV less, so there this vacancy may turn into such a pair.", "The size correction reaches 2.5 eV, so the energy at a charge of −3 is less sure. The level (+1/−1) lies so near the valence-band top that the charge +1 may not be stable. Each charge's spin was chosen at a k-point that splits degenerate levels, and in PBEsol unless another came close there, so a higher one may be the true one. At a charge of +1 it has in effect become Se on In's site beside a vacancy of Se. No barrier to that change was calculated, so a plain vacancy may persist, with other levels. Only the nearest neighbours are listed, so longer bonds may be left out.", "Another form of this crystal is 1 meV per atom lower, so this one may be unstable to a distortion that this supercell can't hold."], "on_the_method": {"known_error": "This sort of defect wasn't checked systematically, but donors' levels deeper than 0.1 eV were 0.4 eV from measured ones on average, and anion vacancies' 0.6 eV; formation energies were 0.5 eV off for Schottky and Frenkel pairs, nearly all in halides, and a like calculation of neutral oxygen vacancies was 0.8 eV off."}}, "run_times": {"this_property": ["Our DFT code, r²SCAN single point (8 atoms, 75 k-points): 9 s on 4 vCPUs (Intel Xeon).", "Our DFT code, HSE06 single point with band energies (8 atoms, 75 k-points, bands at 1 k-point): 45 s on 16 vCPUs (Intel Xeon).", "Our DFT code, r²SCAN single point with band energies (8 atoms, 5×5×5 k-mesh, bands at 4 k-points): 9 s on 4 vCPUs (Intel Xeon).", "Our DFT code, r²SCAN DFPT permittivity and Born charges with their ground state (8 atoms, 75 k-points): 17 min on 4 vCPUs (Intel Xeon).", "Our DFT code, r²SCAN DFPT Γ-point phonons with their ground state (8 atoms, 75 k-points): 16 min on 16 vCPUs (Intel Xeon).", "pydefect, finite-size charge corrections, 27 runs: 2 to 4 s each on 4 vCPUs, summing to 68 s.", "Its runs, timed or not, include those on the perfect crystal, and any on an element, but not those behind its hull of competing phases."]}}